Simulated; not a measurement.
{"formula": "Mn3(PO4)2", "space_group": "P2_1/c", "property": "relaxed structure and formation energy", "method": {"name": "r²SCAN+U (U = 1.7 eV on Mn)", "program": "dft", "known_error": "On oxides and halides with a U in our tests, it missed measured formation enthalpies by 0.03 eV per atom and volumes by 1% on average. Its competing phases and elements may have used any of our builds. Put on one zero, their energies agreed within 0.13 meV per atom in nine of ten, but about one magnetic run in fifty ended in another state."}, "notes": ["A learned potential took the relaxation's first steps, and DFT finished it. No distortion of lower symmetry was looked for, except any that an order of spins or orbitals brings, so the crystal may be unstable against one.", "The hull is built from a list of measured and predicted phases of these elements, in the same method. Most of those were relaxed by a learned potential and then loosely by DFT, which in a few left the potential's cell as it was.", "The energies of the metals with a U, and of O₂, F₂ and Cl₂, each have a shift that is fitted to measured formation enthalpies.", "A label such as Mn1 counts that element's sites, in the structure's order.", "The formation energy is relative to Mn's fitted energy, black P (measured enthalpies usually start from red P or else from white P, which lies higher) and O₂'s fitted energy.", "In our tests on oxides of divalent Mn or Ni, the gap in r²SCAN with a U was mostly too narrow, by up to 1.8 eV.", "r²SCAN+U can choose the wrong magnetic order, or give one to a crystal that really has none."], "caution": "Some of these results are doubtful; see the notes after them.", "structure": {"cell": {"a": 5.254, "b": 6.685, "c": 9.979, "beta": 116.33}, "sites": [["Mn", "2a", 0, 0, 0], ["Mn", "4e", 0.2848, 0.1574, 0.3732], ["P", "4e", 0.3438, 0.6665, 0.3067], ["O", "4e", 0.1319, 0.7089, 0.1434], ["O", "4e", 0.2371, 0.0151, 0.8626], ["O", "4e", 0.3573, 0.1281, 0.1829], ["O", "4e", 0.3679, 0.6562, 0.9108]], "relaxed_in": "r²SCAN+U (U = 1.7 eV on Mn)", "before_relaxation": {"source": "a measured one from the Crystallography Open Database", "space_group": "P2_1/c", "cell": {"a": 5.234, "b": 6.674, "c": 9.96, "beta": 116.28}, "sites": [["Mn", "2a", 0, 0, 0], ["Mn", "4e", 0.2845, 0.1558, 0.3729], ["P", "4e", 0.3441, 0.666, 0.3068], ["O", "4e", 0.133, 0.7088, 0.1435], ["O", "4e", 0.2364, 0.0156, 0.8622], ["O", "4e", 0.3565, 0.1279, 0.1827], ["O", "4e", 0.3684, 0.657, 0.9111]]}}, "values": {"formation_energy_eV_per_atom": -2.431, "energy_above_hull_meV_per_atom": 0, "band_gap_eV": 3.54, "gap_is_direct": false, "least_direct_gap_eV": 3.84, "density_g_per_cm3": 3.75, "volume_Å3_per_atom": 12.08, "magnetic_order": "ferrimagnetic", "kind_of_order_is_decided_in_this_method": false, "net_moment_μB_per_formula_unit": 5.0, "dimensions_of_bonding": 3, "is_polar": false, "nearest_neighbours_Å": {"P–O": 1.54, "Mn–O": 2.1}, "neighbours": {"Mn1": "6 O (2 at 2.13, 2 at 2.23 and 2 at 2.33 Å) [MnO₆ octahedron, angles 71 to 109°]", "Mn2": "5 O at 2.10 to 2.20 Å [distorted MnO₅ trigonal bipyramid; 1 more O at 2.94 Å]", "P": "4 O (3 at 1.54 and 1 at 1.55 Å)", "O1, O2, O3 and O4": "1 P at 1.54 to 1.55 Å and 2 Mn at 2.10 to 2.33 Å"}, "shortest_distances_of_other_pairs_Å": {"Mn–Mn": 3.28}, "lowest_mixture_of_other_formulas": [{"formula": "Mn4O(PO4)2", "space_group": "P2_1/c", "share_of_atoms": 0.577, "formation_energy_eV_per_atom": -2.37, "structure_is_from": "the Materials Project"}, {"formula": "Mn2P2O7", "space_group": "C2/m", "share_of_atoms": 0.423, "formation_energy_eV_per_atom": -2.459}], "energy_above_that_mixture_meV_per_atom": -24}, "measured": ["Measured at an unlisted temperature: a = 5.234 Å, b = 6.674 Å, c = 9.960 Å and β = 116.28° (Massa et al., Solid State Sciences 7, 950, 2005; COD 1535059). The relaxed volume is 0.7% larger. In the measured cell, the relaxed fractional coordinates put every atom within 0.02 Å of its measured place.", "Measured on Mn3(PO4)2 (phase not stated): density 3.798 g/cm³ (X-ray cell).", "Measured on Mn3(PO4)2 (phase not stated): formation enthalpy -3116.7 kJ/mol (298 K, crystalline).", "Measured on Mn3(PO4)2 (phase not stated): formation enthalpy -3116.7 kJ/mol (298 K).", "Measured on Mn3(PO4)2 (phase not stated): formation enthalpy -736 kcal/mol (298 K).", "Measured: volume 12.00 Å³/atom (diffraction)."], "notes_on_the_results": {"notes": ["Through its 6 O, Mn1 shares edges with 2 Mn, and corners with 2 Mn (Mn–O–Mn 112°) and 6 P. Through its 5 O, Mn2 shares edges with 2 Mn, and corners with 1 Mn (Mn–O–Mn 112°) and 5 P. Through its 4 O, P shares corners with 8 Mn.", "Another structure of this formula, one from the Materials Project in space group P2_1/c too, lies 1 meV per atom above the crystal, which counts as a tie, and its volume is about 2% larger.", "The relaxed crystal is itself among the listed phases, one from the Materials Project, and the Materials Project or the COD lists a sample in its space group.", "The magnetic order is undecided, since the lowest states are too close to rank with confidence.", "The gap depends on the order: in r²SCAN+U and on the same k-points, another state, with opposed spins and no net moment, has a gap that is 0.24 eV wider.", "Occupations of the d shells' natural orbitals, out of 1 for each spin, with U = 1.7 eV on Mn: Mn1, majority 1.00 × 3, 0.99 × 2 and minority 0.09, 0.06, 0.03, 0.02 × 2; Mn2, majority 1.00 × 2, 0.99 × 3 and minority 0.08, 0.05 × 2, 0.02 × 2.", "The band gap is indirect, from a point near k = (0.16, 0.45, 0.27) to Γ. Both edges of the gap belong to the majority spin. The least direct gap within one spin lies at Γ. Here k is in the reciprocal axes of the conventional cell."]}, "run_times": {"relaxation_and_ground_state": ["The learned potential PET-OMat, first guess at the structure, which DFT may not use (26 atoms): 14 s on 4 vCPUs (AMD EPYC).", "r²SCAN+U single point, 28 runs (spin-polarised): from 6 s (26 atoms, 36 k-points, light settings) to 54 s (52 atoms, 72 k-points) on 16 vCPUs (AMD EPYC), summing to 6.5 min.", "r²SCAN+U relaxation, 2 runs (26 atoms, spin-polarised): 19 s (36 k-points, 6 steps) and 37 s (144 k-points, 5 steps) on 16 vCPUs (AMD EPYC).", "r²SCAN+U single point with band energies, 3 runs (26 atoms, 144 k-points, spin-polarised): from 26 s (bands at 15 k-points) to 41 s (bands at 92 k-points) on 16 vCPUs (AMD EPYC), summing to 99 s.", "Together these used 2.4 vCPU-hours."]}}